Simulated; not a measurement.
{"material": "A free film of polar orthorhombic (Pca2₁) HfO2 with (010) faces, 2 layers of cations thick, at its crystal's own lattice, bare", "series": ["A free film of polar orthorhombic (Pca2₁) HfO2 with (010) faces, at its crystal's own lattice, bare. What changes is the thickness.", "A free film of HfO2 with faces that come from the fluorite cube's {100}, 2 layers of cations thick, at its crystal's own lattice, bare. What changes is the phase and its face.", "A free film of a compound in the phase polar orthorhombic (Pca2₁) with (010) faces, 2 layers of cations thick, at its crystal's own lattice, bare. What changes is the compound.", "A free film of polar orthorhombic (Pca2₁) HfO2 with (010) faces, 2 layers of cations thick, bare. What changes is the strain.", "A free film of polar orthorhombic (Pca2₁) HfO2 with (010) faces, 2 layers of cations thick, at its crystal's own lattice, with both faces ended alike. What changes is the ending."], "method": "Plane-wave PAW DFT in VASP 6.6.1, with static nuclei and a 600 eV cutoff, on a neutral periodic film of Hf4O8 with 14 Å of vacuum and a dipole correction. It was cut from the crystal's r²SCAN+rVV10 structure (indexed on a cell of 5.225, 5.015 and 5.038 Å at 90.0°, 90.0° and 90.0°), with a face of 5.038 × 5.225 Å at 90.0°. Energies are on a 2×2 k-mesh that is shifted off Γ. Levels are on a 2×2 one with Γ, which can miss a band's edge, and so are HSE06's energies, as differences from r²SCAN+rVV10's. One-shot HSE06 is HSE06's energy and levels on r²SCAN+rVV10's orbitals, without self-consistency. There is no vibrational energy, substrate or electrode. The learned potential PET-MAD, with an electrostatic term of ours, relaxed 312 arrangements of a face on 2 cuts of the crystal, with the inside held, and then 18 whole films. It also relaxed 27 starts made from the forms that like films take at another thickness or strain, in a smaller cell or in a like compound. With steps from PET-MAD, r²SCAN+rVV10 relaxed 2 structures, and this is the lowest that keeps the phase. The others ended -1.60 eV from it. No larger cell was searched, and no other phase unless this film or a like one fell into it. Every atom was free, with no symmetry. The other functionals' values are single points on that structure and on its crystal's. By our own marks, a film keeps its phase if at most a twentieth of its middle layers' bonds break, as few are new, and as vectors they lie within 0.35 Å of the crystal's on average. A bond that moves by over 1.2 Å counts as broken.", "known_errors": ["r²SCAN+rVV10's bare surface energies, as means over Wulff shapes, against 17 measured on oxides, nearly all by calorimetry on powders: 28% off on average (our mark is 25%), and 7 are too large in size; the changes between them are 79% off (mark 50%), and 37 of 49 go the right way. This missed our marks. The measurements disagree too: monoclinic ZrO2 has 3.45 J/m² by its heat of solution (Radha et al., 2009), and 1.93 by that of adsorbing water (Drazin and Castro, 2015).", "r²SCAN+rVV10's shifts of the outer atoms, against 18 from diffraction on TiO2, Al2O3, MgO and ZnO: 64% off on average (our mark is 40%), and 12 are too large in size; 16 of 18 have the right sign. This missed our marks.", "The crystals' ionisation energies in HSE06, one-shot or self-consistent, against 9 from photoemission on oxides and GaN: 7% off on average (our mark is 10%), and 3 are too large in size; the changes between them are 71% off (mark 50%), and 24 of 27 go the right way. This missed our marks.", "A search with twice the effort, from another seed, found a lower form, by over 0.02 J/m², in 0 of 40 bare films that keep their phase. The largest gain was 0.00 J/m², or 0% of their mean surface energy.", "The records give the forms so found, but a film with no such start may have missed as much.", "In PBEsol, Quantum ESPRESSO's energies for each area differ from VASP's by 1.1% on average, in 82 of our bare films.", "On average over the 348 of our bare HfO2 films that had both, one-shot HSE06 differs from self-consistent HSE06 by 0.3% in the energy for each area, +0.05 eV (+0.6%) in the ionisation energy and +0.13 eV (+2.5%) in the gap.", "Another code, our DFT code, with its own PAW files, puts the polar, antipolar and tetragonal crystals' r²SCAN+rVV10 energies over the monoclinic's within 2.1 meV per cation of VASP's, and within 3.5%."], "doubts": ["Some of these results are doubtful; see the notes after them."], "thickness_at_the_crystal's_density_nm": 0.5, "r²SCAN+rVV10_phase": "Of the 16 bonds that its middle has as cut, it has broken 0, and it has made 0 new. As vectors they lie 0.32 Å from the crystal's. The coordination there is 5.3. So it keeps its phase. It is only metastable, as another film that was found lies 1.60 eV a cell (400 meV per cation) lower in r²SCAN+rVV10, at the same lattice. Of the 16 bonds that that one's middle has as cut, it has broken 6, and it has made 0 new. As vectors they lie 0.82 Å from the crystal's. The coordination there is 4.8. So it has left its phase, as it was cut.", "energies": {"about": "The film's energy over that of its crystal, for the area of its two faces, so it's their mean.", "surface_energy_J_per_m2": {"r²SCAN+rVV10": 2.192, "r²SCAN": 1.955, "PBEsol": 1.793, "LDA": 2.008, "one-shot HSE06": 1.799, "HSE06": 1.793, "spread_as_percent_of_the_main_value": 18}, "the_compound's_usual_phase": "monoclinic (P2₁/c)", "the_film's_energy_over_that_phase's_crystal_meV_per_cation": {"r²SCAN+rVV10": 1845.1, "r²SCAN": 1667.8, "PBEsol": 1533.0, "LDA": 1697.9, "one-shot HSE06": 1549.8, "HSE06": 1545.4}, "its_own_crystal's_part_of_that_meV_per_cation": {"r²SCAN+rVV10": 44.8, "r²SCAN": 61.7, "PBEsol": 60.0, "LDA": 48.6, "one-shot HSE06": 71.9, "HSE06": 72.4}}, "r²SCAN+rVV10_stress": {"about": "The film's stress beyond its crystal's, as the mean of its two faces. It's positive where a face would shrink, and x is along the cell's first axis.", "surface_stress_N_per_m": {"xx": -3.7, "yy": 0.33, "xy": 0.0}}, "levels_eV": {"the_top's_vacuum_over_the_bottom's": {"r²SCAN+rVV10": 0.01, "r²SCAN": 0.01, "PBEsol": 0.01, "LDA": 0.01, "HSE06": 0.01}, "about_the_edges": "Against the vacuum beside each face. The film's own edges are its last filled and first empty levels, wherever in the film they lie. The crystal's edges are those of the bulk, placed by the mean potential at the middle layers' cations, so they leave out surface states and confinement.", "the_film's_own_edges": {"r²SCAN+rVV10": {"top": {"ionisation_energy": 7.53, "electron_affinity": 3.51}, "bottom": {"ionisation_energy": 7.53, "electron_affinity": 3.5}, "gap": 4.02}, "one-shot HSE06": {"top": {"ionisation_energy": 8.28, "electron_affinity": 3.11}, "bottom": {"ionisation_energy": 8.27, "electron_affinity": 3.11}, "gap": 5.17}, "HSE06": {"top": {"ionisation_energy": 8.27, "electron_affinity": 3.2}, "bottom": {"ionisation_energy": 8.26, "electron_affinity": 3.19}, "gap": 5.07}}, "the_crystal's_edges": {"r²SCAN+rVV10": {"top": {"ionisation_energy": 7.51, "electron_affinity": 2.5}, "bottom": {"ionisation_energy": 7.5, "electron_affinity": 2.5}, "gap": 5.01}, "one-shot HSE06": {"top": {"ionisation_energy": 8.27, "electron_affinity": 2.0}, "bottom": {"ionisation_energy": 8.26, "electron_affinity": 1.99}, "gap": 6.27}, "HSE06": {"top": {"ionisation_energy": 8.28, "electron_affinity": 2.1}, "bottom": {"ionisation_energy": 8.28, "electron_affinity": 2.09}, "gap": 6.18}}}, "r²SCAN+rVV10_structure": {"about": "Coordinations are Hoppe's effective ones, with their weighted bond lengths. An anion's charge is Bader's, with its hydrogens'. A face's anions are those down to 1.2 Å under its outer layer of cations.", "space_group_within_0.05_A": "Pca2_1", "its_cut_leaves_two_like_faces": true, "the_crystal": {"coordination": 6.8, "bond_A": 2.131, "bader_charge_e": 2.66, "anions": ["4 O on 3 cations at 2.10 Å, -1.32 e", "4 O on 4 cations at 2.17 Å, -1.34 e"]}, "layers_of_cations_from_the_top": {"coordination": [5.3, 5.3], "bond_A": [2.063, 2.063], "bader_charge_e": [2.55, 2.55]}, "spacings_between_them_A": [2.133], "their_changes_from_the_crystal's_percent": [-8.4], "each_face's_anions_and_any_foreign_ones_inside": {"top": ["2 O on 2 cations at 1.96 Å, -1.21 e", "2 O on 4 cations at 2.18 Å, -1.34 e"], "bottom": ["2 O on 2 cations at 1.96 Å, -1.21 e", "2 O on 4 cations at 2.18 Å, -1.34 e"]}, "cell_A": [[5.038, 0.0, 0.0], [0.0, 5.225, 0.0], [0.0, 0.0, 18.2]], "fractional_positions": {"O": "0.9101 0.6575 0.6142; 0.4100 0.8376 0.6142; 0.9974 0.2301 0.5238; 0.4975 0.2648 0.5238; 0.4973 0.7648 0.4762; 0.9973 0.7301 0.4762; 0.9097 0.1571 0.3858; 0.4096 0.3378 0.3858", "Hf": "0.7291 0.9268 0.5586; 0.2291 0.5681 0.5586; 0.2290 0.0681 0.4414; 0.7290 0.4267 0.4413"}}, "notes_on_the_results": {"doubts": ["Any faces with which it leaves its phase are passed over, so its faces needn't be those that it has at other thicknesses.", "It's so thin that its middle lacks one of the crystal's sorts of anion, so our marks don't show whether it keeps the crystal's polarisation, and no shift is given.", "No barrier towards the lower film was calculated, so this one may only rest on a shoulder on the way there."]}, "run_times": ["a crystal's r²SCAN+rVV10 relaxation in VASP, with steps from PET-MAD, 6 runs (12 atoms): 264 to 519 s each on 8 vCPUs (AMD EPYC).", "a search of the faces with the learned potential PET-MAD, 3 runs (12 atoms): 69 to 192 s each on 16 vCPUs (AMD EPYC).", "a film's r²SCAN+rVV10 relaxation in VASP, with steps from PET-MAD, 2 runs (12 atoms): 187 to 364 s each on 8 vCPUs (AMD EPYC).", "relaxations with the learned potential PET-MAD, 5 runs (12 atoms): 21 to 34 s each on 8 vCPUs (AMD EPYC, Intel Xeon).", "a film's single points in VASP, in r²SCAN+rVV10, r²SCAN, PBEsol and the LDA, with Bader's charges by critic2 (12 atoms): 174 s on 8 vCPUs (AMD EPYC).", "a film's one-shot HSE06 single point in VASP, after one in r²SCAN+rVV10 (12 atoms): 94 s on 16 vCPUs (AMD EPYC).", "a film's HSE06 single point in VASP, after one in r²SCAN+rVV10 (12 atoms): 245 s on 16 vCPUs (AMD EPYC).", "a crystal's single points in VASP, in r²SCAN+rVV10, r²SCAN, PBEsol and the LDA, with Bader's charges by critic2, 2 runs (12 atoms): 212 to 257 s each on 8 vCPUs (AMD EPYC).", "a crystal's one-shot HSE06 single point in VASP, after one in r²SCAN+rVV10, 3 runs (12 atoms): 124 to 157 s each on 8 vCPUs (AMD EPYC).", "a crystal's HSE06 single point in VASP, after one in r²SCAN+rVV10 (12 atoms): 361 s on 16 vCPUs (AMD EPYC).", "a crystal's HSE06 single point in VASP, after one in r²SCAN+rVV10, 2 runs (12 atoms): 583 to 599 s each on 32 vCPUs (AMD EPYC).", "a crystal's r²SCAN+rVV10 relaxation in VASP, with steps from PET-MAD, 3 runs (12 to 24 atoms): 415 to 482 s each on 16 vCPUs (AMD EPYC).", "a crystal's single points in VASP, in r²SCAN+rVV10, r²SCAN, PBEsol and the LDA, with Bader's charges by critic2 (12 atoms): 176 s on 16 vCPUs (AMD EPYC)."]}